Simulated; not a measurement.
{"formula": "Rb3Ac3PuO8", "space_group": "R-3m", "property": "relaxed structure and formation energy", "method": {"name": "r²SCAN+U (U = 1 eV on Pu)", "program": "dft", "known_error": "On 18 oxides and halides of Np and Pu in our tests, each left out of the fit of its elements' energies, it missed measured formation enthalpies by 0.04 eV per atom on average, but, partly against estimated enthalpies, it put some halides 0.05 to 0.27 too low."}, "notes": ["A learned potential took the relaxation's first steps, and DFT finished it. No distortion of lower symmetry was looked for, except any that an order of spins or orbitals brings, so the crystal may be unstable against one.", "The values with spin–orbit coupling rest on a further run, with no atom moved and the spins started along c. All the others leave it out.", "The hull is built from a list of measured and predicted phases of these elements, in the same method. Most of those were relaxed by a learned potential and then loosely by DFT, which in a few left the potential's cell as it was.", "The energies of the metals with a U, and of O₂, F₂ and Cl₂, each have a shift that is fitted to measured formation enthalpies.", "The density takes Pu's mass number as 244.", "A label such as O1 counts that element's sites, in the structure's order.", "The formation energy is relative to bcc Rb, fcc Ac, Pu's fitted energy and O₂'s fitted energy.", "Our list of phases has no other structure of this formula, so none was compared.", "The moments on plutonium are the spins alone, without the orbital moment, which opposes the spin and is usually as large or larger. The real moments on plutonium, and their order, may be quite different, or they may vanish.", "Actinium and plutonium have no stable isotopes, so this crystal is radioactive.", "The formation energy isn't corrected for spin–orbit coupling.", "In our tests on NpO₂ and PuO₂, the gap in r²SCAN+U was 0.9 to 1.4 eV too narrow (against the measured gaps in McCleskey et al., J. Appl. Phys. 113, 013515, 2013).", "r²SCAN+U can choose the wrong magnetic order, or give one to a crystal that really has none."], "caution": "Some of these results are doubtful; see the notes after them.", "values": {"formation_energy_eV_per_atom": -2.95, "energy_above_hull_meV_per_atom": 37, "band_gap_eV": 1.83, "gap_is_direct": false, "least_direct_gap_eV": 1.96, "density_g_per_cm3": 6.61, "volume_Å3_per_atom": 21.93, "magnetic_order": "ferromagnetic", "kind_of_order_is_decided_in_this_method": false, "net_moment_μB_per_formula_unit": 4.0, "band_gap_with_spin_orbit_eV": 1.78, "dimensions_of_bonding": 3, "is_polar": false, "nearest_neighbours_Å": {"Pu–O": 2.28, "Ac–O": 2.51, "Rb–O": 3.01}, "neighbours": {"Rb": "6 O (2 at 3.01 and 4 at 3.03 Å)", "Ac": "6 O (2 at 2.51 and 4 at 2.55 Å) [AcO₆ octahedron, angles 71 to 109°]", "Pu": "6 O at 2.28 Å [PuO₆ octahedron, angles 82 to 98°]", "O1": "3 Ac at 2.51 Å and 3 Rb at 3.01 Å", "O2": "1 Pu at 2.28 Å, 2 Ac at 2.55 Å and 2 Rb at 3.03 Å"}, "shortest_distances_of_other_pairs_Å": {"Rb–Rb": 3.8, "Ac–Ac": 3.8, "Ac–Pu": 3.8, "Rb–Ac": 3.96, "Rb–Pu": 3.96}, "lowest_mixture_of_other_formulas": [{"formula": "Rb2PuO3", "space_group": "C2/m", "share_of_atoms": 0.4, "formation_energy_eV_per_atom": -2.512, "structure_is_by_analogy": true}, {"formula": "Ac2O3", "space_group": "P-3m1", "share_of_atoms": 0.333, "formation_energy_eV_per_atom": -3.688, "structure_is_from": "the Materials Project"}, {"formula": "RbAcO2", "space_group": "R-3m", "share_of_atoms": 0.267, "formation_energy_eV_per_atom": -2.822, "structure_is_by_analogy": true}], "energy_above_that_mixture_meV_per_atom": 37}, "structure": {"cell": {"a": 7.593, "c": 19.762}, "sites": [["Rb", "9d", 0.5, 0, 0.5], ["Ac", "9e", 0.5, 0, 0], ["Pu", "3a", 0, 0, 0], ["O", "6c", 0, 0, 0.2713], ["O", "18h", 0.1514, 0.8486, 0.056]], "relaxed_in": "r²SCAN+U (U = 1 eV on Pu)", "before_relaxation": {"source": "a calculated one from the Alexandria database", "space_group": "R-3m", "cell": {"a": 7.602, "c": 20.013}, "sites": [["Rb", "9d", 0.5, 0, 0.5], ["Ac", "9e", 0.5, 0, 0], ["Pu", "3a", 0, 0, 0], ["O", "6c", 0, 0, 0.2725], ["O", "18h", 0.1506, 0.8494, 0.0559]]}}, "notes_on_the_results": {"notes": ["Through its 6 O, Ac shares edges with 4 Ac and 2 Pu. Through its 6 O, Pu shares edges with 6 Ac. That count leaves out Rb.", "The magnetic order is undecided, since the lowest states are too close to rank with confidence. The spins lie 7.6 Å or more apart and hardly couple, so they would be paramagnetic at all but the lowest temperatures.", "The gap depends on the order: in r²SCAN+U and on the same k-points, another state, with opposed spins and no net moment, has a gap that is 0.05 eV wider.", "Occupations of the f shells' natural orbitals, out of 1 for each spin, with U = 1 eV on Pu: Pu, majority 0.99 × 4, 0.20, 0.11 × 2 and minority 0.15, 0.09 × 2, 0.05, 0.04 × 2, 0.00. These 5f orbitals are found without spin–orbit coupling, which would mix them, so the real states are combinations of them.", "The electrons with a U may settle in several states, and this is the lowest that a search found in this cell.", "The band gap is indirect, from Γ to the zone-boundary point k = (0.5, 0, 0.5). Both edges of the gap belong to the majority spin. The least direct gap within one spin lies at a point near k = (0.36, 0, 0.14). Here k is in the reciprocal axes of the conventional cell."]}, "run_times": {"relaxation_and_ground_state": ["The learned potential PET-OMat, first guess at the structure, which DFT may not use (15 atoms): 8 s on 4 vCPUs (Intel Xeon).", "r²SCAN+U single point, 7 runs (15 atoms, spin-polarised): from 33 s (16 k-points, light settings) to 96 s (3×3×3 k-mesh) on 4 vCPUs (Intel Xeon), summing to 5.8 min.", "r²SCAN+U single point, 6 runs (spin-polarised): from 16 s (30 atoms, 25 k-points, light settings) to 61 s (30 atoms, 32 k-points, light settings) on 16 vCPUs (Intel Xeon), summing to 3.6 min.", "r²SCAN+U search for the lowest filling of the orbitals, 2 runs (15 atoms, 2×2×2 k-mesh, spin-polarised, light settings): 31 to 65 s each on 4 vCPUs (Intel Xeon).", "r²SCAN+U relaxation (15 atoms, 3×3×3 k-mesh, spin-polarised, 6 steps): 53 s on 16 vCPUs (Intel Xeon).", "r²SCAN+U single point with band energies, 2 runs (15 atoms, 128 k-points, spin-polarised): 37 s (bands at 39 k-points) and 52 s (bands at 27 k-points) on 16 vCPUs (Intel Xeon).", "r²SCAN+U single point with band energies (15 atoms, 25 k-points, bands at 14 k-points, spin-polarised): 75 s on 4 vCPUs (Intel Xeon).", "r²SCAN+U+SOC single point with band energies (15 atoms, 25 k-points, bands at 14 k-points): 67 s on 16 vCPUs (Intel Xeon).", "Together these used 2.5 vCPU-hours."]}}